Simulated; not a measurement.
{"formula": "CdI2", "space_group": "P3m1", "property": "one free layer's structure and bands, and the energy to peel it off the crystal", "method": {"name": "r²SCAN+rVV10, with HSE06 for the gap that is marked so", "program": "dft", "known_error": "In our tests its exfoliation energies lay within the wide scatter of measurements for three crystals and 35% under the one measurement for a fourth, the gaps of 11 monolayers were on average a fifth narrower than tunnelling spectra give on a substrate (which itself narrows them), and the ionisation energies of three dichalcogenides were within 0.15 eV of the usual values on a substrate, so that with the narrow gaps their affinities came out 0.4 to 0.6 eV too large, while wide-gap BN's ionisation energy was 1.5 eV too small. Those tests were all without HSE06."}, "notes": ["The layer's other figures leave out spin–orbit coupling.", "The shortest contact between the crystal's layers is I–I.", "The layer was relaxed with about 14 Å of vacuum between its images, keeping its symmetry, and wasn't tested for distortions or unstable vibrations. Its cell is converged to about 0.3% by its stress, with any steps made between relaxations in fixed cells.", "The space group and the ground state are the bulk crystal's, as are the sizes of the errors in the later notes, though their warnings about the method hold for the layer too.", "The remaining notes are on the crystal's structure and ground state.", "The gap of a halide in r²SCAN+rVV10 is typically 25 to 35% too narrow, by our tests.", "With spin–orbit coupling a gap in r²SCAN+rVV10 is usually too narrow, so it needn't be nearer the real one than the gap without."], "caution": "Some of these results are doubtful; see the notes after them.", "values": {"exfoliation_energy_meV_per_Å2": 12.6, "exfoliation_energy_meV_per_atom": 66, "layer_band_gap_eV": 2.91, "layer_gap_is_direct": false, "layer_least_direct_gap_eV": 3.13, "layer_valence_top_at": "a point 0.2 of the way from Γ to M", "layer_conduction_bottom_at": "M", "layer_band_gap_hse06_eV": 3.45, "layer_band_gap_with_spin_orbit_eV": 2.6, "layer_ionisation_energy_eV": 6.64, "layer_electron_affinity_eV": 3.72, "layer_magnetic_order": "none", "layer_thickness_between_outermost_nuclei_Å": 3.44, "layer_strain_when_freed_percent": 0.0, "layer_spacing_in_the_crystal_Å": 6.89, "shortest_contact_between_layers_Å": 4.24}, "structure": {"free_layer": {"layer_group_in_its_standard_setting": "p-3m1", "cell": {"a": 4.246, "b": 4.246, "gamma": 120.0}, "columns": ["element", "x", "y", "height_Å"], "atoms": [["Cd", 0.0, 0.0, 0.0], ["I", 0.6667, 0.3333, -1.72], ["I", 0.3333, 0.6667, 1.72]], "relaxed_in": "r²SCAN+rVV10"}, "bulk_crystal": {"cell": {"a": 4.246, "c": 27.578}, "sites": [["Cd", "1a", 0, 0, 0], ["Cd", "1a", 0, 0, 0.25], ["Cd", "1a", 0, 0, 0.5001], ["Cd", "1b", "1/3", "2/3", 0.75], ["I", "1a", 0, 0, 0.6877], ["I", "1b", "1/3", "2/3", 0.1877], ["I", "1b", "1/3", "2/3", 0.4377], ["I", "1b", "1/3", "2/3", 0.9376], ["I", "1c", "2/3", "1/3", 0.0624], ["I", "1c", "2/3", "1/3", 0.3124], ["I", "1c", "2/3", "1/3", 0.5624], ["I", "1c", "2/3", "1/3", 0.8124]], "relaxed_in": "r²SCAN+rVV10", "starting_structure": "a calculated one from the Materials Project"}}, "ground_state": {"method": "r²SCAN+rVV10", "program": "dft", "energy_above_hull_meV_per_atom": 0, "magnetic_order": "none"}, "notes_on_the_results": {"notes": ["Where the edges lie is less sure than the gap, since other valleys may come close.", "In HSE06, by the DFT code, at the same positions and without spin–orbit coupling, the layer's gap is 3.45 eV, indirect by 0.23 eV. The crystal's gap in HSE06 is 3.23 eV.", "In the DFT code's r²SCAN+rVV10, the layer's gap is 2.60 eV with spin–orbit coupling and 2.91 eV without."]}, "run_times": {"this_property": ["r²SCAN+rVV10 single point, 11 runs (36 k-points): from 4 s (3 atoms, cell with vacuum) to 62 s (12 atoms) on 4 vCPUs (Intel Xeon), summing to 3.0 min.", "r²SCAN+rVV10 relaxation in a fixed cell, 4 runs (3 atoms, 36 k-points, cell with vacuum): from 7 s to 11 s (both of those: 2 steps) on 4 vCPUs (Intel Xeon), summing to 33 s.", "r²SCAN+rVV10 single point with band energies, 6 runs (3 atoms, 36 k-points, cell with vacuum): from 9 s (bands at 43 k-points) to 20 s (bands at 50 k-points) on 4 vCPUs (Intel Xeon), summing to 75 s.", "HSE06 single point with band energies, 2 runs (bands at 3 k-points): 9 s (3 atoms, 36 k-points, cell with vacuum) and 1.8 min (12 atoms, 27 k-points) on 16 vCPUs.", "r²SCAN+rVV10+SOC single point with band energies (3 atoms, 36 k-points, bands at 10 k-points, cell with vacuum): 21 s on 4 vCPUs (Intel Xeon).", "r²SCAN+rVV10+SOC single point with band energies (3 atoms, 36 k-points, with a search for the band edges over many further k-points, cell with vacuum): 5 s on 16 vCPUs (AMD EPYC).", "Together these used 53 vCPU-minutes."]}}